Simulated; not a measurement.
{"formula": "SrH2Cl2", "space_group": "C2/m", "property": "band gap", "method": {"name": "HSE06, without phonons or spin–orbit coupling, but for the values that name the coupling", "program": "dft"}, "notes": ["Coordinates of k are in the reciprocal axes of the conventional cell."], "values": {"band_gap_eV": 7.39, "gap_type": "direct", "valence_top_at": "zone-boundary point k = (0, 0, 0.5)", "conduction_bottom_at": "zone-boundary point k = (0, 0, 0.5)", "least_direct_gap_eV": 7.39, "band_gap_with_spin_orbit_eV": 7.38}, "structure": {"cell": {"a": 7.724, "b": 4.424, "c": 7.252, "beta": 109.02}, "sites": [["Sr", "2a", 0, 0, 0], ["H", "4i", 0.4537, 0, 0.5052], ["Cl", "4i", 0.2713, 0, 0.8003]], "relaxed_in": "r²SCAN+rVV10", "starting_structure": "a calculated one from the Alexandria database"}, "ground_state": {"method": "r²SCAN+rVV10", "program": "dft", "energy_above_hull_meV_per_atom": 75, "band_gap_eV": 6.5, "magnetic_order": "none"}, "notes_on_the_results": {"notes": ["The gap with spin–orbit coupling is HSE06's, less the 0.01 eV that the coupling takes from the gap in r²SCAN on this structure."], "on_the_method": {"known_error": "In our tests on 19 halides to which it gave over 6 eV, HSE06 was 2 eV narrower than the measured gap on average."}}, "run_times": {"this_property": ["HSE06 single point with band energies (5 atoms, 60 k-points, bands at 6 k-points): 13 s on 16 vCPUs (Intel Xeon).", "r²SCAN single point, 2 runs (5 atoms): 7 s (75 k-points) and 16 s (375 k-points) on 4 vCPUs (Intel Xeon).", "r²SCAN single point with band energies, 2 runs (5 atoms, 75 k-points): 7 s (bands at 22 k-points) and 11 s (bands at 161 k-points) on 4 vCPUs (Intel Xeon).", "r²SCAN+SOC single point with band energies (5 atoms, 75 k-points, with a search for the band edges over many further k-points): 10 s on 16 vCPUs (Intel Xeon).", "Together these used 8.9 vCPU-minutes.", "Of these, the runs added for a study of the band edges with spin–orbit coupling (methods run: r²SCAN, r²SCAN+SOC) used 5.4 vCPU-minutes.", "A calculation may also rest on runs that weren't added for it."]}}